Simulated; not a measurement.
{"film": "amorphous In–Zn oxide (In:Zn = 1:3)", "defect": "one added H", "method": "Plane-wave PAW DFT in VASP 6.6.1, with the potentials In_d, Ga_d_GW, Zn, O and H, at 450 eV, in a periodic amorphous cell of about 72 metal atoms, made self-consistent at the one k-point (¼, ¼, ¼). Each run begins with a rough one in PBEsol, which in a charged cell gives a BRMIX warning, as it starts from neutral atoms. Every run is a single point at a structure that r²SCAN relaxed in our DFT code, in a cell that a learned potential had quenched. A defect's structure is a minimum from a search about one site. It needn't be the lowest there, nor its charge the stable one. The cell has one defect for about 100 O, and a uniform background cancels any charge. Its O are matched to the perfect film's by the least movement, which also names any vacant site, and a distance from the defect is from the nearest of that site and its H. r²SCAN and LAK are meta-GGAs, and HSE06 is a screened hybrid. A quadrupole coupling, as NMR sees it, is C_Q = eQV_zz/h, where V_zz is the largest principal value in size of the electric field gradient at the nucleus, with the atoms at rest and no spin. η is that tensor's asymmetry, from 0 to 1, and near 1 the sign of C_Q means little. Q is 2.85783 for ²H, −25.58 for ¹⁷O, 772 for ¹¹⁵In, 107 for ⁷¹Ga and 122 for ⁶⁷Zn, in mb (Pyykkö, Mol. Phys. 116, 1328, 2018), the last good to 8%. The cores are frozen, so their polarisation is left out. The atoms described are any H, any hydroxyl's O, the nearest metal to any H on metal and, where electrons are trapped, the nearby metal or pair of metals whose spheres gain most s electrons in r²SCAN. Beside an H, those must also match the metals that hold the electrons in our DFT code. If that leaves no O or no metal, the most changed one is added, which is that within 4 Å whose 1s level the defect moves most, up or down. In, Ga and Zn count as bonded to O within 2.65, 2.35 and 2.5 Å, and to H within 2.45, 2.2 and 2.25, and H to O within 1.3.", "film's_making": "The film is modelled by 7 cubic, periodic and stoichiometric cells of 153 atoms, with no surface and no hydrogen of their own. A learned potential cooled each from a melt, at 30 K/ps from 1,900 to 700 K, at no pressure. Most compositions were cooled more slowly, but those like this one then tend to crystallise. 3 more of this film's cells were dropped for beginning to crystallise. r²SCAN relaxed the cells to zero pressure, though a cube keeps a shear stress of about 1 GPa, and aged them: it put a vacancy (neutral, and +2) or a proton at each O, or a hydride beside each metal atom, relaxed, undid that and relaxed again, and kept any form that was over 0.04 eV lower with no O–O or metal–metal bond. A wider search can still find lower ones. A sputtered or ALD film isn't made so, and its structure may differ.", "known_errors": "Against PySCF's r²SCAN with all electrons in 11 small molecules, the gradients at In, Ga and Zn were on average 10 to 12% too small with the usual potentials, and 2 to 4% with semicore ones, which free the next s and p shells. With either they were about 4% too small at O, and 3% too large at H. In four cells of amorphous InGaZnO₄, semicore potentials raised In's by 10%, Ga's by 9% and Zn's by 4%. No value here is corrected for that. In five defects' cells with the usual potentials, a cutoff of 600 eV or four k-points moved an element's in r²SCAN by under 1% on average. No larger cell was tried, and no second code has repeated a film.", "lab_check": "Against seven measured couplings of Zn, Ga and O in crystalline oxides and hydroxides, r²SCAN's median miss was 20%, which misses our bar of 15%, LAK's 20% and HSE06's 18%. r²SCAN's were 20 to 26% too small at three Ga, 43% at the one Zn, and up to 17% too large at three O. With semicore potentials, which we tried afterwards, its median miss was 18%. We found none at In or H, or in a film.", "series": "Quadrupole couplings: added H atoms in amorphous In–Zn oxide (In:Zn = 1:3)", "cell": {"name": "cell 4, site 100", "atoms_with_no_defect": "In18 Zn54 O81", "side_Å": 12.36, "film's_density_g/cm³": 6.03}, "charge": "−1", "hydrogen_is": "H on metal", "atoms_within_4_Å_of_the_defect_or_described_below,_by_their_numbers_in_this_cell,_xyz_in_Å": "H 153: 0.00 0.00 0.00; Zn 18: -1.28 1.01 -0.31; Zn 37: 0.52 0.66 1.52; O 135: 2.09 1.37 0.39; O 139: 0.38 -1.18 2.40; O 100: -2.45 -0.32 -1.17; O 145: -1.78 1.21 1.68; Zn 68: 1.47 0.20 -2.46; In 4: 2.84 -0.51 0.29; O 117: 2.13 -1.33 -1.49; O 121: -0.09 1.45 -2.60; Zn 63: -1.82 -2.20 -1.12; Zn 52: -1.70 -0.46 2.65; O 96: -0.58 -1.67 -2.70; Zn 26: -0.61 -2.74 1.65; O 124: -1.21 3.03 -0.26; Zn 39: 0.77 -2.77 -1.64; O 89: -0.45 -3.33 -0.25; O 102: 0.79 2.31 2.51; O 133: -2.41 -1.95 1.75; In 10: -1.74 0.10 -3.22; Zn 44: 2.78 2.71 -0.85", "about_this_form": ["This form came from a search for H on metal, which usually isn't the lowest at this charge: in r²SCAN a hydroxyl beside a metal–metal bond is often lower."], "nuclei": [{"nucleus": "²H of atom 153", "is": "an H on metal", "neighbours_(and_how_many_O_each_metal_has)": "Zn at 1.66 Å (3 O), Zn at 1.74 Å (4 O); nearest O at 2.53 and 2.70 Å", "C_Q_MHz": {"r²SCAN": -0.04, "LAK": -0.041, "HSE06": -0.041}, "η": {"r²SCAN": 0.86, "LAK": 0.87, "HSE06": 0.85}}, {"nucleus": "¹⁷O of atom 135", "is": "the most changed O within 4 Å", "neighbours_(and_how_many_O_each_metal_has)": "Zn at 1.94 Å (4 O), In at 2.03 Å (5 O), Zn at 2.06 Å (4 O), Zn at 2.09 Å (6 O)", "from_the_defect_Å": 2.53, "in_the_perfect_film": "Zn at 2.02 Å (4 O), In at 2.12 Å (5 O), Zn at 2.14 Å (5 O), Zn at 2.17 Å (4 O)", "moved_from_there_Å": 1.06, "in_the_perfect_film_in_r²SCAN": {"C_Q_MHz": 3.31, "η": 0.42}, "C_Q_MHz": {"r²SCAN": -3.05, "LAK": -2.91, "HSE06": -3.24}, "η": {"r²SCAN": 0.78, "LAK": 0.74, "HSE06": 0.77}}, {"nucleus": "⁶⁷Zn of atom 18", "is": "the nearest metal to an H on metal", "neighbours": "O at 1.97, 2.02 and 2.07 Å; H at 1.66 Å; nearest metal Zn at 2.60 Å", "from_the_defect_Å": 1.66, "in_the_perfect_film": "O at 2.06, 2.07, 2.08, 2.14 and 2.14 Å; nearest metal Zn at 2.84 Å", "moved_from_there_Å": 0.43, "in_the_perfect_film_in_r²SCAN": {"C_Q_MHz": 14.3, "η": 0.19}, "C_Q_MHz": {"r²SCAN": 16.1, "LAK": 16.6, "HSE06": 16.9}, "η": {"r²SCAN": 0.53, "LAK": 0.5, "HSE06": 0.5}}], "other_atoms_within_4_Å": {"columns": "the atom (and its neighbours), its distance from the defect in Å, C_Q in MHz in the perfect film in r²SCAN, the same here in r²SCAN, LAK and HSE06, and η here in r²SCAN", "rows": ["Zn 37 (4 O and 1 H, was 4 O) 1.74 -26.6 24.3 24.9 24.9 0.79", "O 139 (Zn4) 2.70 3.48 3.39 3.22 3.46 0.45", "O 100 (InZn3) 2.73 -2.40 -2.40 -2.34 -2.46 0.93", "O 145 (InZn4) 2.73 1.28 1.30 1.20 1.39 0.76", "Zn 68 (4 O) 2.88 18.1 -19.7 -20.1 -20.3 0.67", "In 4 (5 O) 2.90 284 302 301 321 0.76", "O 117 (InZn3) 2.92 2.41 2.13 1.97 2.24 0.78", "O 121 (In3Zn, was In3Zn2) 2.98 1.05 1.51 1.44 1.58 0.84", "Zn 63 (4 O) 3.07 19.8 19.9 20.3 20.3 0.48", "Zn 52 (4 O) 3.18 40.9 36.2 36.6 36.7 0.41", "O 96 (InZn3) 3.23 4.27 4.50 4.29 4.65 0.55", "Zn 26 (4 O) 3.26 -12.8 -13.2 -13.4 -13.9 0.59", "O 124 (In2Zn2) 3.27 3.01 2.99 2.70 3.23 0.18", "Zn 39 (4 O) 3.31 19.2 18.8 19.3 19.3 0.77", "O 89 (InZn3) 3.37 2.33 1.95 1.74 2.11 0.44", "O 102 (InZn3) 3.51 2.89 3.39 3.17 3.58 0.21", "O 133 (InZn2) 3.56 3.68 3.71 3.40 3.95 0.73", "In 10 (6 O) 3.66 130 106 105 113 0.38", "Zn 44 (4 O) 3.97 24.0 31.3 32.0 31.7 0.32"]}, "run_times": ["r²SCAN ground state, with core levels and field gradients, in VASP, 2 runs (153 to 154 atoms): 417 to 534 s each on 16 vCPUs (AMD EPYC, Intel Xeon).", "LAK ground state, with core levels and field gradients, in VASP (154 atoms): 640 s on 16 vCPUs (Intel Xeon).", "HSE06 ground state, with core levels and field gradients, in VASP (154 atoms): 2,158 s on 16 vCPUs (AMD EPYC)."]}